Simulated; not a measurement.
{"formula": "Ta4FeP", "space_group": "P4/mcc", "property": "altermagnetism and spin splitting", "method": {"name": "r²SCAN", "program": "dft", "known_error": "Its classing of a given order agreed with a second analysis for all 137 antiferromagnets in our tests, so it is as sure as the calculated order and structure."}, "notes": ["The values leave out spin–orbit coupling.", "The remaining notes are on the crystal's structure and ground state.", "A real form can lie above another if it is made at high pressure or temperature. DFT can also misrank two forms, as r²SCAN puts rutile above anatase, and hcp Co above bcc.", "r²SCAN puts the magnetic metals Cr, Fe and Co too low in energy beside many of their compounds, so one that has been made can seem unstable, most of all where that element is among its competing phases.", "r²SCAN can give a metal moments that are too large, or that the real one lacks, and can choose the wrong order."], "caution": "The crystal's structure or ground state is in some doubt; see the notes after the results.", "values": {"is_altermagnet": false, "largest_spin_moment_within_a_sphere_μB": 1.39}, "structure": {"cell": {"a": 6.153, "c": 4.949}, "sites": [["Ta", "8m", 0.159, 0.3335, 0], ["Fe", "2a", 0, 0, 0.25], ["P", "2c", 0.5, 0.5, 0.25]], "relaxed_in": "r²SCAN", "starting_structure": "a calculated one from the Materials Project"}, "ground_state": {"method": "r²SCAN", "program": "dft", "energy_above_hull_meV_per_atom": 148, "magnetic_order": "antiferromagnetic", "kind_of_order_is_decided_in_this_method": false}, "notes_on_the_results": {"notes": ["In the calculated order, spins are parallel out to 4.95 Å, and opposed in all of the Fe–Fe pairs at 6.15 Å and in all at 6.63 Å. The real crystal's pattern can be another.", "It isn't an altermagnet, since a translation takes one spin's atoms to the other's, which makes the two spins' bands the same at every k-point. None of the orders that were searched is one.", "The remaining notes are on the crystal's structure and ground state.", "The crystal lies 148 meV per atom above another structure of this formula, one from our own calculations in space group P4/nbm.", "The magnetic order is undecided, since the lowest states are too close to rank with confidence."]}}